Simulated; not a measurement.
{"formula": "Au2TiSn", "space_group": "P4/mmm", "property": "relaxed structure and formation energy", "method": {"name": "r²SCAN", "program": "dft", "known_error": "On alloys and other crystals with few anions or none in our tests, it missed measured formation enthalpies by 0.05 eV per atom and volumes by 1.5% on average. Its competing phases and elements may have used any of our builds. Put on one zero, their energies agreed within 0.13 meV per atom in nine of ten, but about one magnetic run in fifty ended in another state."}, "notes": ["A learned potential took the relaxation's first steps, and DFT finished it. No distortion of lower symmetry was looked for, except any that an order of spins or orbitals brings, so the crystal may be unstable against one.", "The hull is built from a list of measured and predicted phases of these elements, in the same method. Most of those were relaxed by a learned potential and then loosely by DFT, which in a few left the potential's cell as it was.", "In our tests the cohesive energies of 22 transition metals missed by 0.4 eV per atom on average, and a compound carries its elements' errors in proportion.", "The states at the Fermi level are averaged over about 0.1 eV.", "Our list of phases has no other structure of this formula, so none was compared.", "r²SCAN puts grey tin, the reference for Sn, about 0.1 eV per atom too far below white tin, the metal (against the real difference in Mehl et al., arXiv:2010.07168). So a metal's formation energy can be about 0.1 eV too high for each Sn atom, as our fit to measured intermetallics also finds, with a wide scatter. That changes its energy above the hull only where elemental Sn is a competing phase.", "r²SCAN can give a metal moments that are too large, or that the real one lacks, and can choose the wrong order."], "values": {"formation_energy_eV_per_atom": -0.249, "energy_above_hull_meV_per_atom": 118, "cohesive_energy_eV_per_atom": 3.95, "band_gap_eV": 0.0, "states_at_fermi_level_per_eV_per_atom": 0.46, "unenhanced_sommerfeld_coefficient_mJ_per_K2_per_mol_of_atoms": 1.08, "density_g_per_cm3": 12.66, "volume_Å3_per_atom": 18.37, "magnetic_order": "antiferromagnetic", "kind_of_order_is_decided_in_this_method": true, "net_moment_μB_per_formula_unit": 0.0, "dimensions_of_bonding": 3, "is_polar": false, "nearest_neighbours_Å": {"Au–Au": 2.92, "Ti–Sn": 2.92}, "neighbours": {"Au": "4 Au at 2.92 Å, 4 Ti at 2.99 Å and 4 Sn at 2.99 Å [cuboctahedron]", "Ti": "4 Sn at 2.92 Å and 8 Au at 2.99 Å [cuboctahedron]", "Sn": "4 Ti at 2.92 Å and 8 Au at 2.99 Å [cuboctahedron]"}, "lowest_mixture_of_other_formulas": [{"formula": "TiAu2", "space_group": "Cmcm", "share_of_atoms": 0.75, "formation_energy_eV_per_atom": -0.489, "structure_is_from": "our own calculations"}, {"formula": "Sn", "share_of_atoms": 0.25}], "energy_above_that_mixture_meV_per_atom": 118}, "structure": {"cell": {"a": 4.125, "c": 4.32}, "sites": [["Au", "2e", 0, 0.5, 0.5], ["Ti", "1a", 0, 0, 0], ["Sn", "1c", 0.5, 0.5, 0]], "relaxed_in": "r²SCAN", "before_relaxation": {"source": "a calculated one from the Alexandria database", "space_group": "P4/mmm", "cell": {"a": 4.155, "c": 4.329}, "sites": [["Au", "2e", 0, 0.5, 0.5], ["Ti", "1a", 0, 0, 0], ["Sn", "1c", 0.5, 0.5, 0]]}}, "notes_on_the_results": {"notes": ["The formation energy is relative to fcc Au, ω-Ti (lower in r²SCAN than its usual form) and grey Sn.", "Its bands and formation energy have no values with spin–orbit coupling, since the run with it ended with other moments than the run without, which may or may not be the coupling's doing. Those runs have no gap, with the coupling or without it."]}, "run_times": {"relaxation_and_ground_state": ["The learned potential PET-MAD, first guess at the structure, which DFT may not use (4 atoms): 11 s on 4 vCPUs (AMD EPYC).", "r²SCAN single point, 10 runs: from 7 s (4 atoms, 432 k-points, light settings) to 33 s (8 atoms, 216 k-points, spin-polarised, light settings) on 4 vCPUs (Intel Xeon), summing to 2.7 min.", "r²SCAN single point (8 atoms, 1,568 k-points, spin-polarised): 13 s on 16 vCPUs (AMD EPYC).", "r²SCAN relaxation, 3 runs (4 atoms, 490 k-points, spin-polarised): from 26 s to 28 s (both of those: 5 steps) on 4 vCPUs (Intel Xeon), summing to 81 s.", "r²SCAN relaxation, 8 runs (spin-polarised): from 9 s (8 atoms, 7×7×7 k-mesh, 6 steps) to 55 s (4 atoms, 2,816 k-points, 5 steps) on 16 vCPUs, summing to 3.7 min.", "r²SCAN single point with band energies (8 atoms, 1,568 k-points, bands at 145 k-points, spin-polarised): 17 s on 16 vCPUs (AMD EPYC).", "r²SCAN single point with density of states (8 atoms, 5×5×5 k-mesh, 10×10×10 k-mesh for the density of states, spin-polarised): 8 s on 16 vCPUs (AMD EPYC).", "r²SCAN+SOC single point with density of states, 2 runs (8 atoms, 5×5×5 k-mesh, 10×10×10 k-mesh for the density of states): 53 to 56 s each on 16 vCPUs (Intel Xeon).", "r²SCAN+SOC single point with density of states (8 atoms, 5×5×5 k-mesh, 10×10×10 k-mesh for the density of states): 5.5 min on 16 vCPUs (Intel Xeon).", "Together these used 3.4 vCPU-hours."]}}